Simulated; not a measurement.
{"formula": "Ca4As3", "space_group": "Pbam", "property": "point defect", "of": {"defect": "interstitial H"}, "method": {"name": "HSE06 supercell at one k-point, with the atoms held where r²SCAN+rVV10 left them after a search in PBEsol, and corrected for its size", "program": "VASP 6.6.1, with our DFT code for the band gap and the permittivities, and pydefect 0.10.1 for the correction", "known_error": "Hydrogen's levels were 0.09 eV from measured ones on average in eight semiconductors."}, "notes": ["Charges from +1 to −3 were calculated, in a supercell of 56 atoms whose images lie 10.3 Å apart. There, at one mean-value k-point, away from Γ, VASP relaxed 20 defect structures with PBEsol, and then, with r²SCAN+rVV10, the best at each charge that the defect held. A relaxation stops, often at its first step in the second functional, once it is predicted to gain under 4 meV more in the first or 8 meV in the second, and that gain is counted. One that runs out of steps may have up to 50 meV left. The size correction (after Kumagai and Oba) uses a static permittivity of 18 to 24 by axis.", "VASP then ran HSE06 on six of the defect's structures and on the perfect cell, with the atoms held. Those are the states that were stable in r²SCAN or might become so, and the hybrid hasn't tested any other charge. The valence-band top is the perfect cell's highest level, moved by r²SCAN's step from its k-point to the true top, and the gap of 1.1 eV is HSE06's by our DFT code.", "Only its likeliest places were calculated, so a lower one may have been missed. Only the nearest neighbours are listed, so longer bonds may be left out."], "caution": "The crystal's structure or ground state is in some doubt; see the notes after the results.", "structure": {"cell": {"a": 11.48, "b": 12.018, "c": 10.346}, "sites": [["Ca", "4e", 0, 0, 0.1852], ["Ca", "4g", 0.1014, 0.2929, 0], ["Ca", "4g", 0.2261, 0.5766, 0], ["Ca", "4h", 0.1247, 0.1365, 0.5], ["Ca", "8i", 0.0938, 0.7357, 0.2725], ["Ca", "8i", 0.1762, 0.4338, 0.3235], ["As", "4f", 0, 0.5, 0.1218], ["As", "4g", 0.1394, 0.8571, 0], ["As", "4h", 0.0388, 0.5975, 0.5], ["As", "4h", 0.1354, 0.8864, 0.5], ["As", "8i", 0.1631, 0.1763, 0.2335]], "relaxed_in": "r²SCAN+rVV10", "starting_structure": "a measured one from the Crystallography Open Database"}, "values": {"host_band_gap_eV": 1.13, "stable_charges": [1, -1], "transition_levels": [{"charges": "+1/-1", "above_valence_band_eV": 0.83, "below_conduction_band_eV": 0.3}]}, "ground_state": {"method": "r²SCAN+rVV10", "program": "our DFT code", "energy_above_hull_meV_per_atom": 0, "magnetic_order": "none"}, "notes_on_the_results": {"notes": ["As the Fermi level rises through the gap, the defect's charge goes from +1 to −1. (+1/−1) lies 0.83 eV above the valence-band top and 0.30 eV below the conduction-band bottom. It takes more than one electron at once (negative U), and there the charge 0 lies 0.23 eV higher.", "Counting from the valence-band top, the study from r²SCAN+rVV10's energies, in the same gap, has (+1/−1) at 0.74 eV.", "At a charge of +1, it has 1 As at 1.61 Å. At a charge of −1, it has 4 Ca at 2.10 to 2.28 Å.", "The remaining notes are on the crystal's structure and ground state.", "An estimate puts this formula's other structure higher. It rests on a stored DFT result in ABINIT's r²SCAN, shifted by a fit to the scale of our DFT code's r²SCAN+rVV10. Only the shift depends on a structure that a learned potential relaxed.", "At its size, the gap in r²SCAN+rVV10 is typically 20 to 40% too narrow, by our tests, and can be under half the real one."]}, "run_times": {"this_property": ["Our DFT code, r²SCAN single point (56 atoms, 8 k-points): 45 s on 4 vCPUs (AMD EPYC).", "Our DFT code, r²SCAN single point (56 atoms, 36 k-points): 40 s on 16 vCPUs (AMD EPYC).", "Our DFT code, r²SCAN single point with band energies, 2 runs (56 atoms, 3×3×3 k-mesh): 30 s (bands at 8 k-points) and 70 s (bands at 42 k-points) on 16 vCPUs (AMD EPYC).", "Our DFT code, r²SCAN single point with band energies (56 atoms, 3×3×3 k-mesh, bands at 4 k-points): 80 s on 4 vCPUs (Intel Xeon 6975P-C).", "Our DFT code, HSE06 single point with band energies (56 atoms, 4 k-points, bands at 1 k-point): 35 min on 32 vCPUs (Intel Xeon).", "Our DFT code, r²SCAN DFPT Γ-point phonons, permittivity and Born charges with their ground state (56 atoms, 3×3×3 k-mesh, further k-points of its own for the field's response): 28 s on one H100 GPU.", "pydefect, finite-size charge corrections, 33 runs: 2 to 4 s each on 4 vCPUs, summing to 76 s.", "Its runs, timed or not, include those on the perfect crystal, and the semilocal search for the defect's structures."]}}